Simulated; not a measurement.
{"formula": "NaHoP4O12", "space_group": "P2_1/c", "property": "refractive index and optical absorption", "method": {"name": "r²SCAN by independent particles, moved to HSE06's gap, without excitons, local fields, phonons or spin–orbit coupling", "program": "our DFT code", "known_error": "We have no test with 4f electrons held in the core, and in our tests on 54 other crystals with direct gaps over 1.2 eV, it missed the refractive index measured below the gap by 3% on average."}, "notes": ["The 4f electrons of Ho are held in the core, so every transition from or to them is missing, and the real crystal can absorb light below these onsets.", "The onsets share the error of HSE06's gap. In our tests on 19 crystals other than halides to which it gave over 6 eV, HSE06 missed the measured gap, mostly an edge of absorption, by 0.65 eV on average, and was usually too narrow.", "The remaining notes are on the crystal's structure and ground state.", "Ho is calculated as trivalent, with its 4f electrons held in the core, so their moment and levels are left out. Its PAW file is pslibrary's, regenerated with an added f projector that was set by agreement with VASP.", "The gap in r²SCAN is usually too narrow, but the 4f levels that are left out, above all Pr's and Tb's, can really lie inside a wide gap, and make the real one narrower still."], "values": {"refractive_index_at_long_wavelengths": 1.6, "electronic_permittivity": 2.56, "refractive_index_at_589_nm": 1.61, "refractive_index_at_589_nm_by_polarisation": {"along b": 1.6, "along a": 1.6, "perpendicular to the ab plane": 1.63}, "birefringence_at_long_wavelengths": 0.03, "birefringence_at_589_nm": 0.031, "abbe_number": 81, "onset_of_direct_absorption_at_1_per_μm_eV": 8.29, "onset_above_band_gap_eV": 0.59, "onset_of_direct_absorption_at_10_per_μm_eV": 8.84, "direct_absorption_at_589_nm_per_μm": 0, "efficiency_of_an_ideal_solar_cell_0.5_μm_thick_by_direct_absorption_percent": 0.0}, "structure": {"cell": {"a": 7.151, "b": 12.991, "c": 11.957, "beta": 126.04}, "sites": [["Na", "4e", 0.0615, 0.2228, 0.0617], ["Ho", "4e", 0.4636, 0.2189, 0.9766], ["P", "4e", 0.0054, 0.6035, 0.2558], ["P", "4e", 0.1117, 0.6152, 0.7368], ["P", "4e", 0.3455, 0.6291, 0.1969], ["P", "4e", 0.4336, 0.0915, 0.7017], ["O", "4e", 0.0741, 0.5123, 0.792], ["O", "4e", 0.0937, 0.6279, 0.1636], ["O", "4e", 0.1017, 0.1491, 0.8973], ["O", "4e", 0.1936, 0.6109, 0.4071], ["O", "4e", 0.2057, 0.1676, 0.2973], ["O", "4e", 0.2225, 0.689, 0.8538], ["O", "4e", 0.2906, 0.5807, 0.7049], ["O", "4e", 0.3334, 0.7125, 0.1075], ["O", "4e", 0.3474, 0.1637, 0.584], ["O", "4e", 0.3531, 0.5214, 0.1352], ["O", "4e", 0.366, 0.1114, 0.7962], ["O", "4e", 0.4758, 0.1327, 0.151]], "relaxed_in": "r²SCAN", "starting_structure": "a calculated one from the Materials Project"}, "ground_state": {"method": "r²SCAN", "program": "our DFT code", "energy_above_hull_meV_per_atom": 0, "magnetic_order_without_4f_moments": "none"}, "notes_on_the_results": {"notes": ["Every transition is moved up by 1.18 eV, which makes the least direct gap 7.71 eV, as in HSE06. That is also its band gap, to within 0.02 eV.", "The transition across r²SCAN's least direct gap, at Γ, is forbidden or nearly so: its Kane energy 2|p|²/m is under 0.01 eV. The first transition at that point whose mean Kane energy is 1 eV or more lies 1.18 eV higher.", "Direct absorption that is under 1 per μm, but can still matter in a thick piece, begins at the least direct gap of 7.71 eV.", "Some polarisation reaches 1 per μm at 8.16 eV, and at 8.40 eV all of them do, a spread of 0.23 eV. The first polarisation lies at 53° from a and the last at 24° from a, 77° apart.", "Up to 15 eV, the mean ε₂, smoothed by 0.1 eV, has a peak of 3.5 at 11.8 eV."]}, "run_times": {"this_property": ["Our DFT code, HSE06 single point with band energies (72 atoms, 8 k-points, bands at 5 k-points): 12 min on 32 vCPUs (AMD EPYC).", "Our DFT code, r²SCAN single point with independent-particle optics (72 atoms, 24 k-points, 470 bands, k·p interpolation between the k-points): 2.1 min on 16 vCPUs (AMD EPYC).", "Our DFT code, r²SCAN single point with independent-particle optics (72 atoms, 24 k-points, 1 k-point for the optics, 170 empty bands): 61 s on 16 vCPUs (AMD EPYC).", "Together these used 7.5 vCPU-hours."]}}